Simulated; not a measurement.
{"formula": "La4Ir8P7", "space_group": "P2_1/m", "property": "relaxed structure and formation energy", "method": {"name": "r²SCAN", "program": "our DFT code", "known_error": "On compounds other than oxides and halides in our tests, it missed measured formation enthalpies by 0.06 eV per atom and volumes by 1.6% on average. Its competing phases and elements may have used any of our builds. Put on one zero, their energies agreed within 0.13 meV per atom in nine of ten, but about one magnetic run in fifty ended in another state."}, "notes": ["A learned potential took the relaxation's first steps, and DFT finished it. No distortion of lower symmetry was looked for, except any that an order of spins or orbitals brings, so the crystal may be unstable against one.", "The values with spin–orbit coupling rest on a further run, with no atom moved. All the others leave it out. In our tests on six compounds, our DFT code and VASP differed by 0.01 eV per atom on average in the coupling's effect on the formation energy.", "The hull is built from a list of measured and predicted phases of these elements, in the same method. Most of those were relaxed by a learned potential and then loosely by DFT, which in a few left the potential's cell as it was.", "In our tests the cohesive energies of 22 transition metals missed by 0.4 eV per atom on average, and a compound carries its elements' errors in proportion.", "The states at the Fermi level are averaged over about 0.1 eV.", "A label such as La1 counts that element's sites, in the structure's order.", "The formation energy is relative to double hcp La, fcc Ir and black P (measured enthalpies usually start from red P or else from white P, which lies higher).", "Our list of phases has no other structure of this formula, so none was compared."], "structure": {"cell": {"a": 12.843, "b": 4.012, "c": 13.298, "beta": 99.08}, "sites": [["La", "2e", 0.0162, 0.25, 0.2084], ["La", "2e", 0.6048, 0.25, 0.7083], ["La", "2e", 0.7109, 0.25, 0.0624], ["La", "2e", 0.7809, 0.25, 0.3966], ["Ir", "2e", 0.0506, 0.25, 0.4513], ["Ir", "2e", 0.1642, 0.25, 0.771], ["Ir", "2e", 0.2287, 0.25, 0.1053], ["Ir", "2e", 0.4169, 0.25, 0.5011], ["Ir", "2e", 0.4895, 0.25, 0.9231], ["Ir", "2e", 0.5606, 0.25, 0.2276], ["Ir", "2e", 0.8415, 0.25, 0.64], ["Ir", "2e", 0.9242, 0.25, 0.9714], ["P", "2e", 0.0273, 0.25, 0.6255], ["P", "2e", 0.1073, 0.25, 0.9409], ["P", "2e", 0.2419, 0.25, 0.4177], ["P", "2e", 0.3467, 0.25, 0.7803], ["P", "2e", 0.4106, 0.25, 0.0917], ["P", "2e", 0.5541, 0.25, 0.4036], ["P", "2e", 0.8145, 0.25, 0.8126]], "relaxed_in": "r²SCAN", "before_relaxation": {"source": "a guess, made by putting other elements into another crystal's structure, and relaxing or resizing it with learned potentials", "space_group": "P2_1/m", "cell": {"a": 12.855, "b": 4.02, "c": 13.311, "beta": 99.06}, "sites": [["La", "2e", 0.0122, 0.25, 0.209], ["La", "2e", 0.6065, 0.25, 0.7125], ["La", "2e", 0.71, 0.25, 0.063], ["La", "2e", 0.7805, 0.25, 0.3953], ["Ir", "2e", 0.0542, 0.25, 0.4542], ["Ir", "2e", 0.1614, 0.25, 0.7725], ["Ir", "2e", 0.2266, 0.25, 0.105], ["Ir", "2e", 0.418, 0.25, 0.5012], ["Ir", "2e", 0.4894, 0.25, 0.9223], ["Ir", "2e", 0.5599, 0.25, 0.2265], ["Ir", "2e", 0.8405, 0.25, 0.638], ["Ir", "2e", 0.9255, 0.25, 0.9691], ["P", "2e", 0.0282, 0.25, 0.6257], ["P", "2e", 0.1102, 0.25, 0.9423], ["P", "2e", 0.2431, 0.25, 0.42], ["P", "2e", 0.3448, 0.25, 0.7791], ["P", "2e", 0.4092, 0.25, 0.0933], ["P", "2e", 0.5541, 0.25, 0.4028], ["P", "2e", 0.8156, 0.25, 0.811]]}}, "values": {"formation_energy_eV_per_atom": -1.154, "energy_above_hull_meV_per_atom": 0, "cohesive_energy_eV_per_atom": 6.23, "band_gap_eV": 0.0, "states_at_fermi_level_per_eV_per_atom": 0.35, "unenhanced_sommerfeld_coefficient_mJ_per_K2_per_mol_of_atoms": 0.82, "density_g_per_cm3": 11.34, "volume_Å3_per_atom": 17.81, "magnetic_order": "none", "formation_energy_with_spin_orbit_eV_per_atom": -1.14, "band_gap_with_spin_orbit_eV": 0.0, "states_at_fermi_level_with_spin_orbit_per_eV_per_atom": 0.34, "dimensions_of_bonding": 3, "is_polar": false, "nearest_neighbours_Å": {"Ir–P": 2.33, "La–P": 2.83}, "neighbours": {"La1": "6 P (2 at 3.00, 2 at 3.08 and 2 at 3.10 Å) and 9 Ir at 3.11 to 3.30 Å [LaP₆ trigonal prism; 1 more P at 3.69 Å]", "La2": "8 P at 2.83 to 3.59 Å, 9 Ir at 3.14 to 3.62 Å and 2 La at 4.01 Å [1 more P at 4.00 Å]", "La3": "6 P (2 at 3.07, 2 at 3.08 and 2 at 3.11 Å), 9 Ir at 3.14 to 3.29 Å and 3 La (2 at 4.01 and 1 at 4.09 Å) [LaP₆ trigonal prism; 1 more P at 3.77 Å]", "La4": "7 P (1 at 2.93, 4 at 3.23 and 2 at 3.32 Å), 9 Ir at 3.16 to 3.66 Å and 2 La at 4.01 Å [1 more P at 4.03 Å]", "Ir1 and Ir5": "4 P at 2.38 to 2.60 Å, 4 Ir at 2.81 to 2.85 Å and 4 La at 3.14 to 3.43 Å [IrP₄ tetrahedron, angles 106 to 116°]", "Ir2": "3 P (1 at 2.33, 1 at 2.40 and 1 at 2.48 Å) and 6 La (2 at 3.11, 2 at 3.16 and 2 at 3.22 Å) [IrP₃ trigonal plane]", "Ir3": "4 P (1 at 2.37, 2 at 2.39 and 1 at 2.48 Å), 2 Ir at 2.88 Å and 3 La (2 at 3.18 and 1 at 3.24 Å) [IrP₄ tetrahedron, angles 104 to 115°]", "Ir4": "4 P (1 at 2.34, 1 at 2.35 and 2 at 2.37 Å), 2 Ir at 2.93 Å and 3 La (1 at 3.36 and 2 at 3.41 Å) [IrP₄ tetrahedron, angles 103 to 119°]", "Ir6 and Ir7": "4 P at 2.34 to 2.42 Å, 2 Ir at 2.82 to 2.84 Å and 4 La at 3.14 to 3.32 Å [IrP₄ tetrahedron, angles 98 to 126°]", "Ir8": "4 P (1 at 2.35, 2 at 2.39 and 1 at 2.45 Å), 4 Ir (2 at 2.82 and 2 at 2.88 Å) and 4 La (1 at 3.16, 1 at 3.19 and 2 at 3.30 Å) [IrP₄ tetrahedron, angles 108 to 114°]", "P1": "5 Ir (1 at 2.38, 3 at 2.40 and 1 at 2.42 Å) and 4 La (2 at 3.10 and 2 at 3.23 Å)", "P2 and P5": "5 Ir at 2.37 to 2.60 Å and 4 La at 3.08 to 3.36 Å", "P3": "4 Ir (1 at 2.34, 2 at 2.35 and 1 at 2.57 Å) and 4 La (2 at 3.23 and 2 at 3.43 Å)", "P4": "4 Ir (1 at 2.33, 2 at 2.34 and 1 at 2.42 Å) and 4 La (2 at 3.07 and 2 at 3.32 Å)", "P6 and P7": "4 Ir at 2.35 to 2.39 Å and 3 La at 2.83 to 3.07 Å"}, "lowest_mixture_of_other_formulas": [{"formula": "LaIr2P2", "space_group": "C2", "share_of_atoms": 0.789, "formation_energy_eV_per_atom": -1.153, "structure_is_from": "our own calculations"}, {"formula": "LaIr2P", "space_group": "P6_222", "share_of_atoms": 0.21, "formation_energy_eV_per_atom": -1.095, "structure_is_from": "our own calculations"}], "energy_above_that_mixture_meV_per_atom": -14}, "notes_on_the_results": {"notes": ["Through its 6 to 8 P, each La shares faces with 2 La and 0 to 4 Ir, edges with 2 to 5 La and 5 to 9 Ir, and corners with 6 to 8 La and 10 to 12 Ir. Through its 3 to 4 P, each Ir shares faces with 0 to 3 La, edges with 1 to 6 La and 0 to 4 Ir, and corners with 1 to 8 La and 7 to 11 Ir (Ir–P–Ir 106 to 142°).", "The relaxed crystal is itself among the listed phases, one built by analogy with a form of Ca₄Ir₈P₇.", "No lower state came from starting with parallel or opposed spins."]}, "run_times": {"relaxation_and_ground_state": ["The learned potential PET-MAD, first guess at the structure, which DFT may not use (38 atoms): 20 s on 4 vCPUs (AMD EPYC).", "Our DFT code, r²SCAN single point, 17 runs: from 19 s (38 atoms, 56 k-points, light settings) to 2.3 min (76 atoms, 28 k-points, spin-polarised, light settings) on 16 vCPUs (Intel Xeon), summing to 14 min.", "Our DFT code, r²SCAN relaxation (38 atoms, 60 k-points, 7 steps): 64 s on 16 vCPUs (Intel Xeon).", "Our DFT code, r²SCAN single point with band energies (38 atoms, 72 k-points, bands at 124 k-points): 1.9 min on 16 vCPUs (Intel Xeon).", "Our DFT code, r²SCAN single point with density of states (38 atoms, 36 k-points, 288-point k-mesh for the density of states): 57 s on 16 vCPUs (Intel Xeon).", "Our DFT code, r²SCAN+SOC single point with density of states (38 atoms, 36 k-points, 288-point k-mesh for the density of states): 4.9 min on 16 vCPUs (Intel Xeon).", "Together these used 6.1 vCPU-hours."]}}